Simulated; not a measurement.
{"formula": "BaPt2SnAs", "space_group": "P2_1/m", "property": "Mössbauer parameters", "of": {"nucleus": "119Sn"}, "method": {"name": "r²SCAN", "program": "dft", "known_error": "In our tests its isomer shifts missed 27 measured ones by 0.12 mm/s on average, and its splittings were typically a quarter off, and too large for tin(II)."}, "notes": ["The parameters are for atoms at rest. Velocities are for the γ ray of 23.87 keV. The splitting has the sign of eQVzz, for the excited level's tabulated quadrupole moment Q of −132 mb (Stone, IAEA, INDC(NDS)-0833, 2021).", "The isomer shift is against CaSnO₃ or SnO₂, from the density at the nucleus by a straight line that is fitted to the measured shifts of 27 sites. How well it ranks similar crystals hasn't been tested.", "Spin–orbit coupling is left out, which can move the gradients at and beside Pt and Sn. In our tests it moved some heavy elements' by next to nothing, and Bi's in Bi₂Se₃ by over half."], "values": {"sites": {"Sn": {"isomer_shift_mm_per_s": 1.81, "quadrupole_splitting_mm_per_s": -0.36, "Vzz_1e21_V_per_m2": 4.31, "asymmetry": 0.04, "Vzz_axis": "at 71° to its shortest bond (to Pt)"}}}, "structure": {"cell": {"a": 4.784, "b": 4.702, "c": 10.171, "beta": 92.2}, "sites": [["Ba", "2e", 0.2367, 0.25, 0.2645], ["Pt", "2e", 0.2591, 0.25, 0.6007], ["Pt", "2e", 0.8105, 0.25, 0.0035], ["Sn", "2e", 0.2979, 0.25, 0.8794], ["As", "2e", 0.7518, 0.25, 0.4998]], "relaxed_in": "r²SCAN", "starting_structure": "a calculated one from the Open Quantum Materials Database"}, "ground_state": {"method": "r²SCAN", "program": "dft", "energy_above_hull_meV_per_atom": 53, "magnetic_order": "none"}, "notes_on_the_results": {"notes": ["By Löwdin's projections, Sn's valence shell holds 1.42 s and 2.70 p electrons, of which the p orbital along the axis of Vzz holds 0.89 electrons, and the two across it 0.91 each on average. These counts move charge from anions to cations, so they compare only between sites with like neighbours, and to about 0.03 electron. In our tests an imbalance of under 0.2 electron followed the gradient poorly. In a few test crystals an s electron was worth about +3.6 mm/s of shift, and a p electron −0.4."]}, "run_times": {"this_property": ["r²SCAN single point with electric field gradients, 2 runs (10 atoms): 26 s (858 k-points) and 48 s (1,728 k-points) on 16 vCPUs (AMD EPYC).", "r²SCAN single point (10 atoms, 384 k-points): 20 s on 16 vCPUs (AMD EPYC).", "Together these used 25 vCPU-minutes."]}}